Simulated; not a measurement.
{"formula": "BaFeRhAs2", "space_group": "I-4m2", "property": "Bader charges", "method": {"name": "r²SCAN, with Bader's analysis of the density", "program": "our DFT code", "known_error": "In our tests on over 100 crystals, our DFT code's and VASP's mean charges of an element differed by 0.01 e in the median, and by about 0.3 e at most, in perchlorates, where our DFT code's match a calculation with all the electrons."}, "notes": ["A Bader charge is not an oxidation state: in a salt it's usually smaller, and in an alloy it also counts how the atoms share the space.", "Our own script averages the atoms' charges, and gives any maximum of the density on a bond between two like atoms of a non-metal or metalloid to those atoms.", "Electrons between the atoms, as in an electride, count as an atom's unless the density has a maximum there.", "The remaining notes are on the crystal's structure and ground state.", "r²SCAN puts the magnetic metals Cr, Fe and Co too low in energy beside many of their compounds, so one that has been made can seem unstable, most of all where that element is among its competing phases.", "r²SCAN can give a metal moments that are too large, or that the real one lacks, and can choose the wrong order."], "caution": "The crystal's structure or ground state is in some doubt; see the notes after the results.", "values": {"mean_charges_e": {"Ba": 1.32, "Fe": 0.58, "Rh": -0.4, "As": -0.75}, "mean_basin_volumes_Å3": {"Ba": 26.5, "Fe": 12.9, "Rh": 19.5, "As": 24.1}}, "structure": {"cell": {"a": 4.113, "c": 12.673}, "sites": [["Ba", "2a", 0, 0, 0], ["Fe", "2c", 0, 0.5, 0.25], ["Rh", "2d", 0, 0.5, 0.75], ["As", "4e", 0, 0, 0.3526]], "relaxed_in": "r²SCAN", "starting_structure": "a calculated one, made by putting other elements into a structure from the Materials Project or the Crystallography Open Database and relaxing it with the learned potential PET-OMat"}, "ground_state": {"method": "r²SCAN", "program": "our DFT code", "energy_above_hull_meV_per_atom": 39, "magnetic_order": "antiferromagnetic"}, "notes_on_the_results": {"notes": ["The remaining notes are on the crystal's structure and ground state.", "In its magnetic order, a distortion strains the crystal by up to 0.7%, which is averaged out in the structure that is given."]}, "run_times": {"this_property": ["Our DFT code, r²SCAN single point with Bader charges (10 atoms, 400 k-points, spin-polarised): 1.8 min on 16 vCPUs (AMD EPYC)."]}}